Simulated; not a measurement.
{"formula": "Cs2CuF5", "space_group": "P4/mmm", "property": "electric field gradients and quadrupole couplings", "method": {"name": "r²SCAN", "program": "dft", "known_error": "In our tests on 74 crystals, none a known magnet or with a U, 83 quadrupole couplings lay typically 10% from the measured ones, but small ones can be far off, and in four salts with nearly degenerate d orbitals Fe's Mössbauer splittings were mostly 1.6 to 3 times too large."}, "notes": ["The gradients are for atoms at rest. Vzz is the tensor's principal value of largest size. A coupling is the size of eQVzz/h, for the isotope's tabulated quadrupole moment Q (Stone, IAEA, INDC(NDS)-0833, 2021). A site's number counts its element's sites in the structure's order.", "The gradients are those of the magnetic state, whose order, uneven filling of the orbitals or slight distortion can give a site a gradient or an asymmetry that the structure's symmetry forbids. Where it makes a site's atoms differ, the largest is given. An NQR line leaves out the hyperfine field of that order, which would split it.", "The remaining notes are on the crystal's structure and ground state.", "r²SCAN can choose the wrong magnetic order, or give one to a crystal that really has none."], "caution": "Some of these results are doubtful; see the notes after them.", "structure": {"cell": {"a": 6.574, "c": 3.917}, "sites": [["Cs", "2e", 0, 0.5, 0.5], ["Cu", "1a", 0, 0, 0], ["F", "1b", 0, 0, 0.5], ["F", "4j", 0.202, 0.202, 0]], "relaxed_in": "r²SCAN", "starting_structure": "a calculated one from the Alexandria database"}, "values": {"sites": {"Cs": {"Vzz_1e21_V_per_m2": 9.64, "asymmetry": 0.83, "isotope": "133Cs", "quadrupole_coupling_size_MHz": 0.799, "highest_NQR_line_MHz": 0.159}, "Cu": {"Vzz_1e21_V_per_m2": 9.27, "asymmetry": 0.0, "Vzz_axis": "along c (towards a neighbouring F)", "isotope": "63Cu", "quadrupole_coupling_size_MHz": 49.3, "highest_NQR_line_MHz": 24.6}, "F1": {"Vzz_1e21_V_per_m2": 21.3, "asymmetry": 0.0}, "F2": {"Vzz_1e21_V_per_m2": 13.7, "asymmetry": 0.03}}}, "ground_state": {"method": "r²SCAN", "program": "dft", "energy_above_hull_meV_per_atom": 0, "magnetic_order": "antiferromagnetic"}, "notes_on_the_results": {"notes": ["By Löwdin's projections, Cu's d orbitals hold 8.80 electrons, and dxy + dx²−y² − (dxz + dyz)/2 − dz² is +0.06, with z along the axis of Vzz. These counts move charge from anions to cations, so they compare only between sites with like neighbours, and to about 0.03 electron. A positive imbalance makes Vzz more positive, but uneven p orbitals, which aren't counted, often outweigh it.", "Where the asymmetry is near 1, Vzz's sign and axis say little.", "The remaining notes are on the crystal's structure and ground state.", "Without a U, the gap in r²SCAN of a compound with moments on an open d shell can be several times too narrow."]}, "run_times": {"this_property": ["r²SCAN single point with electric field gradients (16 atoms, 5×5×5 k-mesh, spin-polarised): 42 s on 4 vCPUs (Intel Xeon).", "r²SCAN single point (16 atoms, 5×5×5 k-mesh, spin-polarised): 46 s on 4 vCPUs (Intel Xeon).", "Together these used 5.9 vCPU-minutes."]}}